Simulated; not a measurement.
{"material": "amorphous Sn₅₀Zn₅₀ oxide", "family": "amorphous oxide semiconductors", "design": {"base": "Sn", "second": "Zn", "second_percent": 50, "third": null, "third_percent": 0, "fourth": null, "fourth_percent": 0}, "nominal_atomic_percent": {"O": 60.0, "Sn": 20.0, "Zn": 20.0}, "method": "One cell of this glass, which learned potentials quenched from the melt and DFT then relaxed. One cell's values scatter about the glass's. Springs kept the hot anions from pairing. So fast a quench leaves more disorder than a real glass has, and the composition may really crystallise or unmix. VASP then calculated the cells in r²SCAN+rVV10 at one k-point, without spin. A cell counts as relaxed if no force is over 0.15 eV/Å. A learned potential proposes how the ions follow a strain or a field, and directions in which it slides are pinned. That can leave one cell's modulus a fifth too high. The moduli are Voigt's averages, an upper bound. Neighbours are counted within 1.32 times the cation's usual distance to its three nearest anions, and their means are over the cations. The mean bond length averages each kind of bond's median. The formation energy is from the elements' crystals and molecules, whose runs had their own cutoff and k-meshes, with no correction. The electrons' responses are plain r²SCAN's. ε∞ is from our DFT code, by perturbation theory on a 3×3×3 mesh, with the cells as VASP had relaxed them. The ions' part of κ is VASP's, with Born charges from a finite field at one k-point. The spectrum is VASP's, of independent electrons on a 3×3×3 mesh, with the empty bands raised by HSE06's shift. Tauc's line is fitted where α is 30,000 to 200,000 per cm, and no gap is given where it ends well below the cells' lowest transitions. The index is at 633 nm, from our DFT code's ε∞, with that spectrum's dispersion.", "check_against_measurements": {"summary": "Against measurements on dense films and bulk glasses of oxides and oxynitrides, this method's mean error, and its root-mean-square error in a change, were: density 1% low and 5% (45 cases); Young's modulus 18% low and 21% (29 cases); index 1% high and 3% (34 cases); dielectric constant κ 3% low and 37% (76 cases); Tauc gap 13% low and 23% (31 cases, and 1 with no value). Over amorphous materials of all sorts, they were 1% high and 2% for 50 bond lengths, and 1% high and 13% for 53 coordination numbers. No formation energy or thermal conductivity was compared. Those cases had ε∞ from VASP's finite field at one k-point, so the index and κ with our DFT code's ε∞ haven't been compared with measurements.", "properties": {"density": {"bar": "met", "least_change_taken_as_resolved": "12%"}, "Young's modulus": {"bar": "missed, with an error in a change of 21% (23% among films), against a bar of 11% and 64% for predicting no change", "least_change_taken_as_resolved": "26%"}, "refractive index": {"bar": "missed, with an error in a change of 4.1% among films, against a bar of 3.5% and 19% for predicting no change", "least_change_taken_as_resolved": "7%"}, "dielectric constant κ": {"bar": "missed, with an error in a change of 37% (45% among films), against a bar of 15% and 90% for predicting no change", "least_change_taken_as_resolved": "57%"}, "mean bond length": {"bar": "missed, with an error in a change of 2.7% among films, against a bar of 2% and 22% for predicting no change", "least_change_taken_as_resolved": "4%"}, "mean coordination number": {"bar": "missed, with an error in a change of 13% (15% among films), against a bar of 10% and 69% for predicting no change", "least_change_taken_as_resolved": "17%"}}}, "atoms_in_the_cell": {"O": 60, "Sn": 20, "Zn": 20}, "density_g_per_cm3": 6.329, "youngs_modulus_gpa": 119.942, "mean_coordination": 5.15, "mean_bond_length_angstrom": 2.038, "formation_energy_ev_per_atom": -1.702, "static_dielectric_constant": 15.432, "refractive_index": 2.132, "bulk_modulus_gpa": 125.829, "shear_modulus_gpa": 44.717, "electronic_dielectric_constant": 4.304, "hse06_gap_between_levels_at_gamma_ev": 2.307, "failures": [], "structure_from_the_learned_potential": {"cubic_cell_side_angstrom": 10.714, "positions_angstrom": {"O": [[0.745, 2.127, 2.122], [5.016, 4.742, 0.667], [8.6, 4.856, 8.632], [3.494, 6.256, 3.766], [6.782, 2.055, 4.71], [8.114, 7.139, 5.362], [9.091, 7.129, 2.852], [4.025, 6.68, 8.438], [2.258, 6.257, 6.184], [0.882, 6.217, 3.44], [8.53, 2.056, 9.237], [10.184, 5.934, 6.659], [8.516, 0.982, 1.13], [4.756, 7.45, 0.308], [3.113, 2.622, 9.914], [4.608, 3.896, 3.851], [10.027, 4.243, 2.086], [1.815, 7.692, 0.241], [8.288, 10.255, 4.681], [7.508, 4.851, 3.368], [8.027, 3.811, 0.628], [10.07, 4.333, 4.662], [10.616, 10.569, 6.52], [2.102, 4.757, 1.657], [4.807, 9.78, 1.526], [0.739, 2.456, 7.379], [1.26, 8.433, 8.292], [0.306, 8.191, 5.166], [6.575, 6.949, 8.325], [0.281, 0.319, 9.232], [9.849, 8.998, 0.136], [5.272, 6.024, 5.827], [7.033, 9.421, 10.191], [5.962, 7.724, 3.16], [3.138, 0.939, 7.788], [2.103, 10.458, 0.581], [5.615, 1.585, 10.136], [3.516, 3.54, 6.949], [6.084, 1.879, 2.108], [8.072, 10.647, 7.642], [2.623, 9.089, 3.04], [7.714, 9.46, 2.236], [3.622, 8.68, 5.526], [5.738, 9.447, 6.935], [9.935, 6.156, 0.293], [3.881, 1.153, 5.325], [5.811, 4.122, 8.911], [8.986, 7.949, 8.115], [6.091, 1.942, 7.355], [1.315, 1.023, 4.559], [2.01, 3.687, 4.843], [9.152, 1.845, 3.676], [7.459, 4.563, 6.275], [5.796, 10.662, 3.997], [0.239, 3.067, 10.253], [8.974, 2.545, 6.577], [7.313, 6.747, 0.444], [10.708, 10.131, 2.896], [3.454, 1.434, 2.42], [1.357, 5.156, 9.129]], "Sn": [[0.944, 3.938, 3.175], [2.29, 2.02, 6.133], [6.291, 8.48, 1.119], [8.179, 6.279, 7.236], [2.104, 6.635, 8.158], [9.958, 6.498, 4.64], [9.687, 2.547, 0.976], [8.467, 5.517, 1.642], [0.904, 9.324, 10.125], [3.68, 4.911, 5.399], [7.475, 3.292, 7.948], [2.201, 7.649, 4.508], [8.214, 3.429, 4.717], [7.508, 0.665, 2.967], [10.167, 0.258, 4.631], [4.527, 2.44, 8.505], [5.454, 6.0, 9.803], [4.908, 1.893, 3.804], [9.691, 1.052, 7.86], [1.783, 0.351, 2.542]], "Zn": [[4.986, 7.616, 6.853], [0.895, 6.406, 1.339], [3.289, 8.617, 1.068], [4.6, 9.194, 3.676], [4.034, 10.31, 6.599], [7.423, 0.607, 10.113], [9.577, 8.884, 1.99], [4.543, 0.867, 0.861], [7.532, 8.53, 4.075], [10.211, 4.783, 9.619], [2.057, 4.009, 10.623], [6.191, 3.191, 0.585], [6.237, 6.057, 4.202], [1.613, 1.673, 9.239], [8.821, 7.595, 10.043], [10.574, 4.035, 6.662], [6.817, 0.367, 6.148], [7.124, 9.065, 8.286], [10.436, 8.681, 7.024], [4.024, 5.117, 2.252]]}}, "structure_relaxed_by_dft": {"cubic_cell_side_angstrom": 10.679, "positions_angstrom": {"O": [[0.746, 2.112, 2.11], [4.987, 4.722, 0.663], [8.564, 4.844, 8.613], [3.487, 6.245, 3.761], [6.763, 2.053, 4.698], [8.068, 7.109, 5.343], [9.047, 7.094, 2.841], [3.997, 6.644, 8.412], [2.232, 6.233, 6.154], [0.879, 6.212, 3.416], [8.51, 2.056, 9.216], [10.157, 5.932, 6.642], [8.494, 0.953, 1.123], [4.721, 7.433, 0.297], [3.128, 2.601, 9.909], [4.595, 3.89, 3.84], [9.991, 4.218, 2.075], [1.813, 7.658, 0.213], [8.268, 10.221, 4.67], [7.483, 4.82, 3.35], [7.998, 3.782, 0.619], [10.046, 4.326, 4.645], [10.601, 10.544, 6.501], [2.102, 4.744, 1.651], [4.798, 9.761, 1.525], [0.741, 2.457, 7.367], [1.265, 8.422, 8.247], [0.284, 8.188, 5.131], [6.545, 6.929, 8.302], [0.273, 0.319, 9.214], [9.827, 8.974, 0.141], [5.258, 5.991, 5.829], [7.032, 9.359, 10.165], [5.924, 7.688, 3.152], [3.118, 0.924, 7.774], [2.115, 10.433, 0.564], [5.606, 1.556, 10.084], [3.508, 3.525, 6.935], [6.07, 1.873, 2.096], [8.051, 10.614, 7.619], [2.605, 9.064, 3.023], [7.69, 9.417, 2.234], [3.587, 8.653, 5.517], [5.717, 9.415, 6.905], [9.895, 6.14, 0.288], [3.873, 1.151, 5.312], [5.786, 4.106, 8.877], [8.956, 7.929, 8.09], [6.071, 1.935, 7.317], [1.317, 1.027, 4.543], [2.003, 3.676, 4.831], [9.129, 1.841, 3.654], [7.44, 4.552, 6.251], [5.785, 10.624, 3.998], [0.251, 3.048, 10.217], [8.953, 2.537, 6.545], [7.265, 6.705, 0.443], [10.678, 10.094, 2.883], [3.444, 1.44, 2.413], [1.348, 5.121, 9.081]], "Sn": [[0.95, 3.922, 3.153], [2.28, 2.01, 6.118], [6.263, 8.441, 1.129], [8.148, 6.263, 7.218], [2.078, 6.615, 8.123], [9.918, 6.482, 4.62], [9.654, 2.523, 0.962], [8.435, 5.487, 1.63], [0.909, 9.293, 10.081], [3.666, 4.896, 5.386], [7.452, 3.281, 7.922], [2.177, 7.627, 4.482], [8.196, 3.419, 4.699], [7.487, 0.656, 2.95], [10.139, 0.257, 4.615], [4.514, 2.427, 8.475], [5.43, 5.98, 9.772], [4.898, 1.895, 3.789], [9.667, 1.056, 7.838], [1.783, 0.351, 2.531]], "Zn": [[4.962, 7.59, 6.834], [0.887, 6.392, 1.325], [3.278, 8.593, 1.061], [4.578, 9.161, 3.683], [4.01, 10.271, 6.583], [7.405, 0.585, 10.085], [9.552, 8.838, 1.989], [4.499, 0.871, 0.835], [7.488, 8.506, 4.076], [10.176, 4.759, 9.589], [2.068, 4.002, 10.582], [6.16, 3.171, 0.572], [6.228, 6.03, 4.2], [1.612, 1.666, 9.232], [8.771, 7.589, 10.018], [10.571, 4.04, 6.638], [6.789, 0.371, 6.117], [7.091, 9.034, 8.256], [10.391, 8.661, 6.995], [4.015, 5.128, 2.246]]}}, "run_times": ["r²SCAN response to a field in our DFT code, 4 runs (100 atoms): 29 to 33 s each on one H100."]}